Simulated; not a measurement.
{"formula": "Ba2Cu3O4I2", "space_group": "I4/mmm", "property": "magnetic ground state among collinear orders", "method": {"name": "r²SCAN", "program": "dft", "known_error": "On oxides and halides that come out as metals without a U in our tests, it told rightly whether a magnet has a net moment or is an antiferromagnet in 25 of 44, and gave moments to 32 of 38 that have no magnetic order. Its competing phases and elements may have used any of our builds. Put on one zero, their energies agreed within 0.13 meV per atom in nine of ten, but about one magnetic run in fifty ended in another state."}, "notes": ["The moments are spins alone, and a site's is that within a sphere whose radius is about 0.4 of its atom's shortest bond.", "A label such as Cu1 counts that element's sites, in the structure's order.", "The values with spin–orbit coupling rest on a further run, with no atom moved and the spins started along c. All the others leave it out.", "The polarisation is averaged over about 0.1 eV.", "Without a U, r²SCAN can turn an insulating oxide or halide with moments into a metal.", "r²SCAN can give a metal moments that are too large, or that the real one lacks, and can choose the wrong order."], "caution": "Some of these results are doubtful; see the notes after them.", "structure": {"cell": {"a": 5.569, "c": 16.031}, "sites": [["Ba", "4e", 0, 0, 0.38], ["Cu", "2a", 0, 0, 0], ["Cu", "4c", 0, 0.5, 0], ["O", "8h", 0.245, 0.245, 0], ["I", "4d", 0, 0.5, 0.25]], "relaxed_in": "r²SCAN", "starting_structure": "a calculated one, made by putting other elements into a structure from the Materials Project or the Crystallography Open Database and relaxing it with the learned potential PET-OMat"}, "values": {"magnetic_order": "ferrimagnetic", "kind_of_order_is_decided_in_this_method": false, "net_moment_μB_per_formula_unit": 0.92, "magnetisation_T": 0.043, "site_moments_μB": {"Cu1": 0.61, "Cu2": [0.49, -0.49], "O": 0.07}, "spin_polarisation_at_fermi_level_percent": 50, "with_spin_orbit": {"sizes_of_spin_moments_μB": {"Cu": {"from": 0.48, "to": 0.61}}, "net_spin_moment_μB_per_formula_unit": 0.93}, "without_it_on_the_same_k_points": {"sizes_of_spin_moments_μB": {"Cu": {"from": 0.49, "to": 0.61}}, "net_spin_moment_μB_per_formula_unit": 0.94}, "list_of_orders": [{"order": "the ground state's order (spins opposed in half of the Cu1–Cu2 pairs at 2.78 Å, all of the Cu2–Cu2 pairs at 3.94 Å, none of the Cu1–Cu1 pairs at 5.57 Å and all of the Cu2–Cu2 pairs at 8.02 Å)", "energy_meV_per_magnetic_atom": -40}, {"order": "spins opposed in half of the Cu1–Cu2 pairs at 2.78 Å, all of the Cu2–Cu2 pairs at 3.94 Å, none of the Cu1–Cu1 pairs at 5.57 Å and none of the Cu2–Cu2 pairs at 8.02 Å", "energy_meV_per_magnetic_atom": -40}, {"order": "parallel spins (0.5 μB on only 1/3 of the Cu)", "energy_meV_per_magnetic_atom": 0}]}, "ground_state": {"method": "r²SCAN", "program": "dft", "energy_above_hull_meV_per_atom": 36}, "notes_on_the_results": {"notes": ["By their coarse meshes of k-points, the list's energies can be several meV off.", "The magnetic order is undecided, since the lowest states are too close to rank with confidence. One of them has opposed spins and no net moment, and the values are for another. Spins are opposed in half of the Cu1–Cu2 pairs at 2.78 Å and in all of the Cu2–Cu2 pairs at 3.94 Å. The pairs that O bridges at over 140° are Cu–O–Cu at 3.94 Å (178°), all opposed.", "This is the lowest state found from 13 collinear starts. The list's distances and energies, per Cu, are from rougher runs with fewer k-points, on the structure relaxed from parallel spins. With the two compared states relaxed and with the full k-points, this state lies 41 meV per Cu below parallel spins. The list leaves out further states, from 0.0 up.", "It isn't a half-metal: the minority spin has a gap of 0.51 eV, but the Fermi level lies 0.10 eV above it."]}}